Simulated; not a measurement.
{"formula": "YPd3Sb2", "space_group": "C2/m", "property": "electric field gradients and quadrupole couplings", "method": {"name": "r²SCAN", "program": "our DFT code", "known_error": "In our tests on 74 crystals, 83 quadrupole couplings of various elements lay typically 10% from the measured ones, and within 25% four times in five, though small ones can be far off."}, "notes": ["The gradients are for atoms at rest. Vzz is the tensor's principal value of largest size. A coupling is the size of eQVzz/h, for the isotope's tabulated quadrupole moment Q (Stone, IAEA, INDC(NDS)-0833, 2021). A site's number counts its element's sites in the structure's order.", "Spin–orbit coupling is left out, which can move the gradients at and beside Sb. In our tests it moved some heavy elements' by next to nothing, and Bi's in Bi₂Se₃ by over half."], "caution": "Some of these results are doubtful; see the notes after them.", "values": {"sites": {"Y1": {"Vzz_1e21_V_per_m2": 7.33, "asymmetry": 0.63}, "Y2": {"Vzz_1e21_V_per_m2": 2.24, "asymmetry": 0.18}, "Pd1": {"Vzz_1e21_V_per_m2": -4.3, "asymmetry": 0.89, "isotope": "105Pd", "quadrupole_coupling_size_MHz": 68.7, "highest_NQR_line_MHz": 18.5}, "Pd2": {"Vzz_1e21_V_per_m2": -3.24, "asymmetry": 0.83, "isotope": "105Pd", "quadrupole_coupling_size_MHz": 51.6, "highest_NQR_line_MHz": 14.0}, "Pd3": {"Vzz_1e21_V_per_m2": -1.54, "asymmetry": 0.58, "isotope": "105Pd", "quadrupole_coupling_size_MHz": 24.5, "highest_NQR_line_MHz": 6.96}, "Pd4": {"Vzz_1e21_V_per_m2": -1.27, "asymmetry": 0.98, "isotope": "105Pd", "quadrupole_coupling_size_MHz": 20.3, "highest_NQR_line_MHz": 5.39}, "Pd5": {"Vzz_1e21_V_per_m2": -3.05, "asymmetry": 0.43, "isotope": "105Pd", "quadrupole_coupling_size_MHz": 48.7, "highest_NQR_line_MHz": 14.1}, "Sb1": {"Vzz_1e21_V_per_m2": -4.17, "asymmetry": 0.4, "Vzz_axis": "at 37° to its shortest bond (to Pd)", "isotope": "121Sb", "quadrupole_coupling_size_MHz": 54.7, "highest_NQR_line_MHz": 16.0}, "Sb2": {"Vzz_1e21_V_per_m2": 6.11, "asymmetry": 0.92, "Vzz_axis": "at 27° to its shortest bond (to Pd)", "isotope": "121Sb", "quadrupole_coupling_size_MHz": 80.3, "highest_NQR_line_MHz": 21.5}, "Sb3": {"Vzz_1e21_V_per_m2": 9.68, "asymmetry": 0.48, "Vzz_axis": "at 20° to its shortest bond (to Pd)", "isotope": "121Sb", "quadrupole_coupling_size_MHz": 127, "highest_NQR_line_MHz": 36.6}}}, "structure": {"cell": {"a": 17.463, "b": 4.261, "c": 10.277, "beta": 106.96}, "sites": [["Y", "2a", 0, 0, 0], ["Y", "4i", 0.1606, 0, 0.7046], ["Pd", "2d", 0, 0.5, 0.5], ["Pd", "4i", 0.0427, 0, 0.3257], ["Pd", "4i", 0.2166, 0, 0.3922], ["Pd", "4i", 0.3179, 0, 0.0331], ["Pd", "4i", 0.3899, 0, 0.8172], ["Sb", "4i", 0.195, 0, 0.1304], ["Sb", "4i", 0.3621, 0, 0.5458], ["Sb", "4i", 0.457, 0, 0.2164]], "relaxed_in": "r²SCAN", "starting_structure": "a guess, made by putting other elements into a known structure and scaling its cell"}, "ground_state": {"method": "r²SCAN", "program": "our DFT code", "energy_above_hull_meV_per_atom": 62, "magnetic_order": "none"}, "notes_on_the_results": {"notes": ["By Löwdin's projections, Sb1's p orbital along the axis of Vzz holds 1.25 electrons, and the two across it 1.19 each on average; Sb2's p orbital along the axis of Vzz holds 1.13 electrons, and the two across it 1.22 each on average; Sb3's p orbital along the axis of Vzz holds 1.14 electrons, and the two across it 1.27 each on average. These counts move charge from anions to cations, so they compare only between sites with like neighbours, and to about 0.03 electron. In our tests an imbalance of under 0.2 electron followed the gradient poorly.", "The gradient at Pd1, Pd2, Pd3, Pd4 and Pd5 is what is left of large parts that cancel. In our repeats of gradients over 0.3 × 10²¹ V/m² that passed our other checks, our DFT code's and VASP's sizes differed by over a quarter at 3 of 36 sites of Pd and 12 of 55 of Pt.", "At Y1, Y2, Pd1, Pd2, Pd3, Pd4 and Pd5, a coarser mesh of k-points may change the gradient by up to a quarter, or by 0.04 × 10²¹ V/m² where it is small.", "Where the asymmetry is near 1, Vzz's sign and axis say little."]}, "run_times": {"this_property": ["Our DFT code, r²SCAN single point with electric field gradients, 2 runs (18 atoms): 26 s (288 k-points) and 27 s (540 k-points) on 16 vCPUs.", "Our DFT code, r²SCAN single point (18 atoms, 288 k-points): 48 s on 16 vCPUs (Intel Xeon).", "Together these used 27 vCPU-minutes."]}}